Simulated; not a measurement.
{"film": "amorphous Na₂Si₂O₅", "gas": "H₂", "method": "Plane-wave PAW DFT in VASP 6.6.1, at Γ, in fixed periodic cells with one neutral molecule or atom of the gas. The learned potential PET-MAD-S 1.6, with D3, proposed the sites and paths, and chose the optimiser's steps. Any structure here was then relaxed on r²SCAN+rVV10's own forces, with a cutoff of 400 eV and VASP's standard PAW datasets for most non-metals. Those settings also gave the vibrations, and leave multiple bonds such as N₂'s about 1% too long. Energies are single points at those structures, with more accurate datasets and a cutoff of 600 eV, in r²SCAN+rVV10, rev-vdW-DF2, PBE0-D3(BJ) and r²SCAN. The last lacks long-range dispersion, and any of them may prefer another site or path than the first's. Spin is assumed to be absent. Energies have no zero-point or thermal term, unless they say so.", "cells": "The film is modelled by 6 periodic cells, with no surface, which were chosen from 8 for a low energy, a wide gap and few dangling bonds. First the learned potential PET-MAD-S 1.6 quenched them from the melt at a median of about 70 K/ps, with springs to keep hot anions from pairing. r²SCAN, in an earlier build of our DFT code, then aged each by keeping whichever of over 100 local disturbances lowered it, and r²SCAN+rVV10 relaxed it to zero stress. This case tried 5 of them, with their atoms relaxed again in VASP.", "check_against_measurements": "This case has no verdict of its own. r²SCAN+rVV10's medians, with zero-point energy, were compared with measurements by marks that were set beforehand. Plain, melt-quenched amorphous SiO₂ passes, against silica glass. For He, Ne, H₂, O₂, Ar and N₂ the barriers to diffusion are off by 0.11 eV (14%) on average, and the permeabilities, at 200 to 1,000 °C, by a factor of 5. With Kr too, the permeabilities' activation energies are off by 0.16 eV (19%). Ar's barriers are too high, and O₂'s and N₂'s too low. SiO₂ of ordinary density that was built by bond switching is too open: its permeabilities are about 30 times too high, and their activation energies just miss their mark of 25%. A looser set of four barriers to diffusion, whose real films may differ from these cells, is off by 44%, and misses its mark of 35%. He's in amorphous ZrSiO₄ is within 1%, and water's is too low by under 10% in SiO₂ and by about a quarter in porous SiCOH, but H₂'s in hydrogenated carbon is six times too high. Against membranes that probably have pores or defects, with no mark, the activation energies of He and H₂ in SiC:H are six to eight times too high, and in the most methylated SiCOH, He's is about 20% too high and CO₂'s a third of the measured one. So a deposited film may pass a gas far more easily than these cells do.", "known_errors": "These are of the barrier to permeation in r²SCAN+rVV10, with percentages of the values' mean size. A case's cells scatter by 0.42 eV (37%) on average, as a standard deviation, so a median of five is itself rough. In cells of 22 films, nearly all of light elements, eight k-points or single points in a second code (our DFT code) each moved it by under 0.01 eV (under 1%) on average. Relaxing at the final settings moved it by 0.02 eV (1%), mostly through one cell that fell by a fifth. In the learned potential, eight copies of the cell with one molecule lowered it by 0.04 eV (3%) on average, and by up to 0.12 eV, in the 20 that converged. A harder search from another seed gave the same value, to 0.03 eV, in 24 of 28 cells, a lower one in two, a higher one in one, and no path in one. ", "film_alone": {"atoms_in_a_cell": {"Na": 24, "O": 60, "Si": 24}, "density_g_per_cm3": 2.49, "median_gap_at_Γ_eV": {"r²SCAN+rVV10": 4.05, "rev-vdW-DF2": 3.43, "PBE0-D3(BJ)": 6.0, "r²SCAN": 4.17}}, "definitions": "A cell's path is the lowest that was found on which the gas can go on without end, in any one direction, through the periodic film. A window is a narrow place between two voids, and a top is a maximum of the energy along a path. The barrier to permeation is the highest top's energy minus the free gas's, and is negative where the whole path lies below that. The barrier to diffusion is that top's energy minus the cell's lowest site's, for a gas that has come to equilibrium among the sites. The gas has to stay whole, with no new covalent bond, though it may bind to a metal's ion, and H₂O, NH₃, HF and H₂ to any cation. Nothing here includes pinholes, cracks, grain boundaries, pores wider than a cell or transport after a reaction, any of which can carry far more in a real film. The potential searched the windows, dropping any hop in which the gas reacts, and it alone shows that a path joins up. DFT converged those of its tops that could be the highest, and their rivals, and then relaxed to both sides of the highest. A ring is a loop of the film's bonds at that top. The gas is followed in straight lines from the top to the minima on both sides, and may cross the smallest ring well before or after the top, which counts only if that ring is still whole. A larger ring is also named if one was found around the gas at the top. A top's lowest vibration is taken for the one along the path, and is left out. The gas's vibrations are harmonic, with the film held. One whose force constant is negative or under 0.05 eV/Å² is listed as soft, and is raised to that wherever it's used. The film's strain energy is that of its atoms as they stand, with the gas taken away, minus the relaxed film's. Two of the film's atoms count as bonded up to 0.33 Å beyond their covalent radii's sum, but not a metal to a metal, Si or Ge, nor two cations that only share an edge. A bond is listed as broken or made only if their distance also changes by more than 0.5 Å.", "cells_with_a_value": 5, "doubts": ["Some of these results are doubtful; see the notes after them."], "median_barrier_to_permeation_eV": {"r²SCAN+rVV10": 0.61, "rev-vdW-DF2": 0.72, "PBE0-D3(BJ)": 0.58, "r²SCAN": 0.7}, "methods_with_dispersion_agree_on_that": {"on_the_sign": true, "spread_eV": 0.14, "as_a_percent_of_r²SCAN+rVV10's": 23}, "median_barrier_to_diffusion_eV": {"r²SCAN+rVV10": 0.74, "rev-vdW-DF2": 0.76, "PBE0-D3(BJ)": 0.75, "r²SCAN": 0.75}, "r²SCAN+rVV10's_medians_with_the_gas's_zero-point_energy_eV": {"permeation": 0.75, "diffusion": 0.78}, "rough_permeability": {"about": "By transition-state theory at each cell's highest top alone: (kT/h) × (q_top/q_gas) × exp(−E/kT) × L²/(3V) ÷ RT. E is the barrier to permeation with no zero-point energy, L the path's repeat and V the cell's volume. q_top is the partition function of the gas's vibrations there, less the lowest, and q_gas the free ideal gas's in a unit volume, both from the bottoms of their wells. Every method takes r²SCAN+rVV10's vibrations. For a dilute gas, the flux through a film is this times the difference in pressure, divided by the thickness. It leaves out other paths and tops, tunnelling, the film's own motion and any change in the film on heating. It's therefore uncertain by a power of ten at best, and by many where the barrier is high, the film is cold or the cells differ.", "median_log10_of_mol_per_m_s_Pa": {"25 °C": {"r²SCAN+rVV10": -25.5, "rev-vdW-DF2": -27.3, "PBE0-D3(BJ)": -25.1, "r²SCAN": -27.0}, "200 °C": {"r²SCAN+rVV10": -21.0, "rev-vdW-DF2": -22.2, "PBE0-D3(BJ)": -20.8, "r²SCAN": -22.0}, "400 °C": {"r²SCAN+rVV10": -18.8, "rev-vdW-DF2": -19.6, "PBE0-D3(BJ)": -18.6, "r²SCAN": -19.4}}, "r²SCAN+rVV10's_in_each_cell": {"25 °C": [-28.2, -21.8, -25.5, -21.7, -28.4], "200 °C": [-22.6, -18.6, -21.0, -18.5, -22.8], "400 °C": [-19.8, -17.0, -18.8, -16.9, -20.0]}}, "by_cell": {"cell 1": {"search": "The potential tried 74 windows and relaxed 81 hops among 48 sites, in 60,905 force calls. The path repeats after 16.4 Å. DFT was run at 3 of its 10 tops, and at 10 of rival paths.", "highest_top": {"energy_above_the_free_gas_eV": {"r²SCAN+rVV10": 0.79, "rev-vdW-DF2": 0.89, "PBE0-D3(BJ)": 0.77, "r²SCAN": 0.89}, "r²SCAN+rVV10": {"it_is": "the highest of a few structures that were relaxed across the path, as no saddle converged near the proposed one", "zero-point_energy_above_the_free_gas's_eV": 0.14, "gas's_wavenumbers_per_cm": [410, 560, 660, 820, 4230], "gas's_bonds_Å": [0.751], "nearest_contacts_Å": "H···O 1.94, H···Na 2.15, H···O 2.30, H···Na 2.51, H···O 2.56, H···O 2.57", "gas's_Bader_charge": -0.02, "from_its_centre_to_the_untouched_film's_nearest_atom_Å": 0.63, "film's_largest_move_Å": "Na 1.89", "film's_strain_energy_eV": 0.65, "film's_bonds_changed": {"broken": {"Na–O": 4}, "made": {"Na–O": 2}}, "gas's_atoms_from_its_centre_Å": "H 0.08 -0.28 0.24; H -0.08 0.28 -0.24", "film's_atoms_within_4_Å_of_that_centre": "O 1.28 -1.78 0.52; Na -1.80 1.48 0.21; O 1.69 1.70 -0.65; O -2.34 -0.95 -0.35; Na -0.10 -2.05 -1.52; Na 2.64 -0.36 -0.30; O -0.68 2.28 -1.72; O -0.81 1.72 2.28; O -0.46 0.04 -3.07; O -1.41 -2.48 1.64; Si -2.66 -1.55 1.18; O -2.57 -0.17 2.08; Si 0.96 2.58 -1.86; O 2.05 -0.72 -2.63; Si 2.37 2.46 0.62; Si -1.45 1.37 -2.88; O -2.79 0.82 -2.15; Si 1.86 -2.72 1.65; O 3.16 1.29 1.45; O 1.24 3.19 1.52; Si 1.11 0.22 -3.58; Si -1.85 0.76 3.19; Si -3.49 -0.46 -1.41; Na 1.02 -0.37 3.78; Si 0.42 2.69 2.85; O 1.38 1.83 -3.28"}}, "barrier_to_diffusion_eV": {"r²SCAN+rVV10": 0.96, "rev-vdW-DF2": 0.97, "PBE0-D3(BJ)": 0.96, "r²SCAN": 0.96}, "the_step_across_that_top_in_r²SCAN+rVV10": {"gas's_move_Å": 4.4, "film's_largest_move_Å": 1.1, "smallest_ring_found_that_the_gas_passes_through": "Na₂Si₃O₅", "larger_ring_found_around_the_gas_at_the_top": "Na₃Si₃O₆", "top_above_the_minima_on_its_two_sides,_at_the_relaxations'_settings_eV": [0.25, 0.84]}}, "cell 2": {"search": "The potential tried 72 windows and relaxed 33 hops among 31 sites, in 27,109 force calls. The path repeats after 10.6 Å. DFT was run at 3 of its 6 tops, and at 0 of rival paths.", "highest_top": {"energy_above_the_free_gas_eV": {"r²SCAN+rVV10": 0.42, "rev-vdW-DF2": 0.48, "PBE0-D3(BJ)": 0.38, "r²SCAN": 0.51}, "r²SCAN+rVV10": {"it_is": "a converged saddle", "zero-point_energy_above_the_free_gas's_eV": 0.12, "gas's_wavenumbers_per_cm": [250, 490, 540, 710, 4390], "gas's_bonds_Å": [0.743], "nearest_contacts_Å": "H···O 2.15, H···O 2.19, H···O 2.43, H···O 2.50, H···Na 2.75, H···Si 2.81", "gas's_Bader_charge": -0.02, "from_its_centre_to_the_untouched_film's_nearest_atom_Å": 1.1, "film's_largest_move_Å": "Na 2.00", "film's_strain_energy_eV": 0.2, "part_of_that_which_stays_once_the_film_is_relaxed_without_the_gas_eV": 0.1, "film's_bonds_changed": {"broken": {"Na–O": 5}, "made": {"Na–O": 4}}, "gas's_atoms_from_its_centre_Å": "H -0.15 0.09 0.33; H 0.15 -0.09 -0.33", "film's_atoms_within_4_Å_of_that_centre": "O -0.36 0.94 -2.19; O 0.06 -0.50 2.38; O 0.86 -2.31 0.59; O -1.13 2.30 0.07; Na -2.55 -0.90 -0.86; Na 0.93 2.56 0.87; Si -1.46 1.99 -1.45; Si 0.17 -2.11 2.05; Si 0.60 -2.80 -0.95; O -0.89 -2.61 -1.45; O 2.79 0.29 -1.46; O 1.67 -2.05 -1.93; O -1.45 -2.51 1.90; O -2.91 1.37 -1.72; Si 0.72 1.37 -3.32; Si 2.47 -0.84 -2.64; Si 0.71 0.20 3.68; Na -1.26 -1.22 -3.38"}}, "barrier_to_diffusion_eV": {"r²SCAN+rVV10": 0.56, "rev-vdW-DF2": 0.59, "PBE0-D3(BJ)": 0.56, "r²SCAN": 0.56}, "the_step_across_that_top_in_r²SCAN+rVV10": {"gas's_move_Å": 2.9, "film's_largest_move_Å": 0.2, "smallest_ring_found_that_the_gas_passes_through": "Na₂Si₅O₇", "top_above_the_minima_on_its_two_sides,_at_the_relaxations'_settings_eV": [0.13, 0.27]}}, "cell 3": {"search": "The potential tried 72 windows and relaxed 71 hops among 55 sites, in 46,984 force calls. The path repeats after 11.2 Å. DFT was run at 1 of its 5 tops, and at 0 of rival paths.", "highest_top": {"energy_above_the_free_gas_eV": {"r²SCAN+rVV10": 0.61, "rev-vdW-DF2": 0.72, "PBE0-D3(BJ)": 0.58, "r²SCAN": 0.7}, "r²SCAN+rVV10": {"it_is": "a converged saddle", "zero-point_energy_above_the_free_gas's_eV": 0.15, "gas's_wavenumbers_per_cm": [370, 580, 710, 770, 4330], "gas's_bonds_Å": [0.745], "nearest_contacts_Å": "H···O 2.01, H···Na 2.25, H···Na 2.26, H···O 2.35, H···Si 2.36, H···O 2.43", "gas's_Bader_charge": -0.03, "from_its_centre_to_the_untouched_film's_nearest_atom_Å": 1.74, "film's_largest_move_Å": "Na 0.77", "film's_strain_energy_eV": 0.27, "film's_bonds_changed": {"broken": {"Na–O": 3}}, "gas's_atoms_from_its_centre_Å": "H -0.32 -0.04 -0.19; H 0.32 0.04 0.19", "film's_atoms_within_4_Å_of_that_centre": "Na 0.22 -2.21 0.32; O 1.59 -0.64 1.59; Na -0.37 0.42 2.31; O -0.06 2.36 -0.57; O -1.56 -1.79 -1.13; Si -2.35 -0.45 -1.33; O -1.49 0.70 -2.19; O -2.76 0.37 0.05; Si 2.65 -0.82 0.39; O 2.78 0.48 -0.71; Si -1.01 2.23 -1.86; Si 0.68 2.98 0.79; O 2.40 -2.05 -0.59; O -0.07 2.62 2.13; O 2.23 2.38 0.91; O -2.59 -1.32 2.02; Si 3.17 2.00 -0.36; Si -3.52 -0.13 1.40; Na -0.54 -2.18 -3.10; Na 2.94 -0.88 -2.52"}}, "barrier_to_diffusion_eV": {"r²SCAN+rVV10": 0.74, "rev-vdW-DF2": 0.76, "PBE0-D3(BJ)": 0.75, "r²SCAN": 0.75}, "the_step_across_that_top_in_r²SCAN+rVV10": {"gas's_move_Å": 6.1, "film's_largest_move_Å": 2.1, "smallest_ring_found_that_the_gas_passes_through": "Na₂Si₃O₅", "top_above_the_minima_on_its_two_sides,_at_the_relaxations'_settings_eV": [0.72, 0.31]}}, "cell 4": {"search": "The potential tried 74 windows and relaxed 53 hops among 34 sites, in 47,092 force calls. The path repeats after 16.6 Å. DFT was run at 6 of its 10 tops, and at 10 of rival paths.", "highest_top": {"energy_above_the_free_gas_eV": {"r²SCAN+rVV10": 0.42, "rev-vdW-DF2": 0.53, "PBE0-D3(BJ)": 0.36, "r²SCAN": 0.51}, "r²SCAN+rVV10": {"it_is": "a converged saddle", "zero-point_energy_above_the_free_gas's_eV": 0.14, "gas's_wavenumbers_per_cm": [420, 460, 620, 750, 4340], "gas's_bonds_Å": [0.744], "nearest_contacts_Å": "H···O 2.10, H···O 2.18, H···O 2.45, H···O 2.50, H···O 2.50, H···Si 2.59", "gas's_Bader_charge": -0.02, "from_its_centre_to_the_untouched_film's_nearest_atom_Å": 2.25, "film's_largest_move_Å": "O 0.30", "film's_strain_energy_eV": 0.11, "film's_bonds_changed": "none", "gas's_atoms_from_its_centre_Å": "H -0.37 0.00 -0.03; H 0.37 0.00 0.03", "film's_atoms_within_4_Å_of_that_centre": "O 1.88 -1.56 -0.08; O -2.35 0.66 0.16; O -0.02 -1.36 -2.04; O -0.54 1.10 2.20; O 0.82 2.44 0.26; Si 0.86 1.92 1.81; Na 0.94 -0.93 2.50; Si -2.10 0.86 1.69; Na -1.59 1.40 -1.89; Si 1.50 -1.76 -1.65; O 2.08 1.00 2.17; Na 3.35 0.39 0.49; Na -3.09 -1.47 -0.42; O 2.56 -0.86 -2.50; Si 0.05 3.73 -0.44; O -2.70 -0.38 2.60; O -1.43 3.44 -0.86; Si -1.15 -2.06 -3.05; O -2.32 -2.79 1.47; Si 2.77 -2.72 0.76"}}, "barrier_to_diffusion_eV": {"r²SCAN+rVV10": 0.6, "rev-vdW-DF2": 0.68, "PBE0-D3(BJ)": 0.58, "r²SCAN": 0.61}, "the_step_across_that_top_in_r²SCAN+rVV10": {"gas's_move_Å": 3.8, "film's_largest_move_Å": 0.2, "smallest_ring_found_that_the_gas_passes_through": "Na₂Si₄O₆", "top_above_the_minima_on_its_two_sides,_at_the_relaxations'_settings_eV": [0.31, 0.29]}}, "cell 5": {"search": "The potential tried 73 windows and relaxed 75 hops among 49 sites, in 51,605 force calls. The path repeats after 16.0 Å. DFT was run at 7 of its 7 tops, and at 9 of rival paths.", "highest_top": {"energy_above_the_free_gas_eV": {"rev-vdW-DF2": 0.84, "PBE0-D3(BJ)": 0.74, "r²SCAN": 0.87}, "r²SCAN+rVV10": {"it_is": "a converged saddle", "zero-point_energy_above_the_free_gas's_eV": 0.17, "gas's_wavenumbers_per_cm": [480, 690, 750, 820, 4380], "gas's_bonds_Å": [0.74], "nearest_contacts_Å": "H···O 2.15, H···Na 2.22, H···O 2.39, H···O 2.40, H···Si 2.40, H···Na 2.41", "gas's_Bader_charge": -0.03, "from_its_centre_to_the_untouched_film's_nearest_atom_Å": 2.0, "film's_largest_move_Å": "Na 0.39", "film's_strain_energy_eV": 0.21, "film's_bonds_changed": "none", "gas's_atoms_from_its_centre_Å": "H 0.32 -0.17 0.07; H -0.32 0.17 -0.07", "film's_atoms_within_4_Å_of_that_centre": "Na 1.06 1.78 -0.70; O 0.25 1.37 1.92; O -1.21 -1.66 1.27; O 0.86 -0.10 -2.29; O -1.60 1.89 -0.04; O -0.22 -2.29 -1.11; Si 1.12 -1.55 -1.73; Na 0.99 -0.84 2.28; Si -1.32 1.78 1.50; Si -1.53 -2.22 -0.23; O 2.18 -1.56 -0.48; Na -1.12 1.55 -2.30; O -2.66 -1.27 -0.87; O -2.28 0.64 2.20; Si -2.36 -1.01 2.25; Si 1.66 2.22 2.28; O 2.35 2.68 0.91; Si 3.52 -1.52 0.41; O 0.13 3.53 -1.75; O 3.20 -1.36 1.95"}}, "barrier_to_diffusion_eV": {"rev-vdW-DF2": 0.99}, "the_step_across_that_top_in_r²SCAN+rVV10": {"gas's_move_Å": 2.1, "film's_largest_move_Å": 0.5, "smallest_ring_found_that_the_gas_passes_through": "Na₂Si₃O₅", "top_above_the_minima_on_its_two_sides,_at_the_relaxations'_settings_eV": [0.18, 0.08]}}}, "notes_on_the_results": {"doubts": ["In cell 2, r²SCAN+rVV10 confirmed no saddle at 1 of the path's tops, and slid well aside and below the proposal there, so the value may be too low.", "In cell 4, r²SCAN+rVV10 confirmed no saddle at 1 of the path's tops, and slid well aside and below the proposal there, so the value may be too low.", "The search in cell 5 stopped at its limit, so a lower path is more likely to have been missed there."]}, "run_times": ["r²SCAN+rVV10 relaxation and vibrations of the free gas, in VASP (2 atoms): 198 s on 16 vCPUs (AMD EPYC).", "single points in r²SCAN+rVV10, then rev-vdW-DF2, then r²SCAN, then PBE0-D3(BJ), in VASP, 16 runs (2 to 110 atoms): 162 to 2,137 s each on 16 vCPUs (AMD EPYC, Intel Xeon).", "r²SCAN+rVV10 relaxation of the film alone, in VASP, 10 runs (108 atoms): 309 to 3,182 s each on 16 vCPUs (AMD EPYC, Intel Xeon).", "the search for sites and paths with the learned potential PET-MAD-S 1.6, 5 runs (110 atoms): 3,954 to 10,890 s each on 16 vCPUs (AMD EPYC).", "r²SCAN+rVV10 relaxation of the gas at a site, in VASP, 20 runs (110 atoms): 243 to 884 s each on 16 vCPUs (AMD EPYC, Intel Xeon).", "r²SCAN+rVV10 search for the saddle at a top, in VASP, 49 runs (110 atoms): 472 to 4,721 s each on 16 vCPUs (AMD EPYC, Intel Xeon).", "r²SCAN+rVV10 relaxations from both sides of the highest top, in VASP, 5 runs (110 atoms): 1,856 to 5,904 s each on 16 vCPUs (AMD EPYC, Intel Xeon).", "single points in r²SCAN+rVV10, in VASP, 10 runs (108 atoms): 240 to 413 s each on 16 vCPUs (AMD EPYC, Intel Xeon).", "r²SCAN+rVV10 vibrations of the gas in the held film, in VASP, 10 runs (110 atoms): 799 to 1,759 s each on 16 vCPUs (AMD EPYC, Intel Xeon)."]}